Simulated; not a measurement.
{"property": "capture of carriers at a defect's level", "host": "monoclinic HfO₂", "formula": "HfO2", "space_group": "P2_1/c", "defect": "Sn on a site of Hf next to Sr on a site of Hf", "symbol": "Sn_Hf–Sr_Hf", "level": "(-1/-2)", "series": ["Capture at the levels of Sn_Hf–Sr_Hf in monoclinic HfO₂", "Capture at the (-1/-2) level of Sn_Hf in monoclinic HfO₂, alone and with a neighbouring defect", "Capture at the (-1/-2) level of Sr_Hf in monoclinic HfO₂, alone and with a neighbouring defect"], "method": "Every value is calculated by DFT, and not measured, in our plane-wave PAW DFT code. Each is under its method's name: the screened hybrid HSE06; DD-r²SCAN, which is r²SCAN with a share of 1/ε∞ = 0.22 of unscreened exact exchange; the middle-range hybrid HISS; or plain r²SCAN, whose gap is too narrow. The cell has 144 sites, on r²SCAN's lattice, with one mean-value k-point and smooth cutoffs centred on 510 eV (HSE06 and HISS) and 540 eV (DD-r²SCAN and r²SCAN). Each charge's start came from a search of many sites, shapes and spins in r²SCAN and HSE06, on an earlier build. HSE06 relaxed those starts. To find two states that a downhill path joins, one charge's structure is then given the other charge and relaxed. Each method relaxed both states at those spins, and followed each along the line through the minima, with closed shells kept unpolarised. Lower electronic states were searched for at both minima's structures, and not at the other points. The points take a looser SCF tolerance than the default, which moved a test's energy by under 0.2 meV. Where the carrier leaves its orbital on the defect, the difference of the two curves is extended as a straight line. Levels have Kumagai and Oba's correction (Phys. Rev. B 89, 195205), and count from that method's own band edges. The ions beyond the cell are added, as a second vibration that a point charge displaces, to the relaxation energies, Huang–Rhys factors, light, barriers and cross-sections. Cross-sections follow Alkauskas, Yan and Van de Walle (Phys. Rev. B 90, 075202), on each method's anharmonic curves. All take HSE06's electron–phonon coupling with the bands within 26 meV of the edge, uncorrected for the cell's charge, and a point charge's Sommerfeld factor at HSE06's harmonic mean mass. That analysis is by our own code. There is no spin–orbit coupling, dispersion term, vibrational entropy or narrowing of the gap by vibrations.", "lab_check": {"result": "This kind missed most of the marks that were set before it was compared with measurements. Only its levels passed. The figures are HSE06's, mostly for Si, Ge and GaN, and no gate oxide or silicon nitride was checked.", "levels": "Passed in HSE06 and DD-r²SCAN, and missed in the other two. 55 of 57 were found, and missed by 0.13 eV on average (10% of the gap), and by up to 0.67. DD-r²SCAN's missed by 0.13, HISS's by 0.18 and r²SCAN's by 0.28. Differences within a host missed by 0.14 eV, which is 90% of their mean size, though those over 0.2 eV had the right sign in 93% of pairs. The only three in oxides (Ga₂O₃ and ZnO) were all about 0.4 eV too shallow (34 to 71% of their depth). HSE06's gaps of GaN and AlN are 8% too narrow, and the other hybrids' 5 to 16% too wide. Oxides' gaps may be further off.", "relaxation_energies": "Missed. 20 were too large by 0.17 eV on average (53% of the measured mean), as an offset and not a factor, and the other hybrids' were larger still. In GaN about 0.07 eV of that comes from how the measured ones are defined. Changes within a host were good to 28%, and those over 0.1 eV had the right sign in 96% of pairs. Ten phonon energies were 37% too low, largely as they leave out the ions beyond the cell.", "light": "Missed. All 16 energies were too low, by 0.45 eV on average (17%; DD-r²SCAN's missed by 12% and HISS's by 11%) and by up to 1.3 in ZnO, though changes over 0.2 eV within a host all had the right sign. Ten widths in GaN were within 11% on average, but their order was unreliable.", "cross_sections": "Missed badly. 30 of 44 got a value. The 16 that release under three times their relaxation energy were off by a median factor of 10, and by up to 10⁵. The other 14 were off by a median factor of about 6,000, and by up to 10¹⁰ or more, nearly all too low, as were all 7 at attractive centres.", "barriers": "Missed. The cross-sections' own had a value for only 11, which missed by 0.02 eV on average, or as much as their size. Of the 16 classical barriers on the curves, 8 were under 0.1 eV, and the rest were 0.12 to 2.3 eV. So a high barrier or a small cross-section here doesn't show that the real capture is slow."}, "known_error": "A random sample, of 69 levels of 25 defects, was repeated in HSE06 in a cell about twice as large, at one k-point. In gaps over 2 eV the levels moved by 0.3% of the gap on average, the relaxation energies by 1.5% of their mean and the barriers by 5% of theirs. In narrower gaps those were 1.3%, 7% and 27%, the last mostly in a few cases. Cross-sections typically moved under twofold, but at worst by over 10⁵ (in Ge). By the later, fuller set of those repeats, about one in nine distances between the minima, and one in seven Huang–Rhys factors, moved by 10% or more. Searching 26 crossings in all coordinates changed their barriers by about 20% of their mean, and lowered 5 by over 0.1 eV. In a small cell, VASP's HSE06 repeated 172 sums of the two relaxation energies to 0.3% of their mean in the wider gaps, and to 0.5% in the narrower. In one more it ended in another electronic state, and was 55% higher. A barrier that rests on an extended curve is rough. Searching 61 defects again, with three times the random moves, found a lower state at 7 of their 183 stable charges (4%).", "definitions": "Q is the mass-weighted distance along the straight line from the higher charge's minimum (x = 0) to the lower's (x = 1). A charge's relaxation energy is its energy at the other's structure above its own minimum. Its phonon energy is from the cell's curvature along Q about that minimum, and its Huang–Rhys factor counts the phonons in its relaxation. A barrier on the curves is the least classical energy at which the two states meet, with the carrier at its band's edge. Tunnelling or a crossing off the line can make a real activation energy far lower, and a repulsive centre's field adds to it. Marcus's is (released − λ)²/4λ, for the mean relaxation energy λ, where the two are within twofold. A capture is inverted if it releases more than the final charge's relaxation energy. Light's energies are vertical ones, between the level and that band's edge. They're given where they lie in the gap and both charges keep the carrier on the defect, and don't show that it glows. A width is at half height, for a Gaussian. It takes one vibration along the line for all those in the cell, and so is narrower than they would give wherever soft and stiff ones both take part. A cross-section is for direct capture by many phonons alone, into one final structure, and is the coefficient over √(3kT/m), with the density-of-states mass. It leaves out capture through excited or hydrogen-like states, other vibrations, Auger capture and light, so a real one can be far larger. The carrier is taken to be in its band, though many oxides trap holes by themselves. A host's atom between the sites, with an empty site beside it, has sometimes just swung aside by about 1 Å, with its bonds whole. A small v is a vacancy.", "notes_with_values_in_HSE06_unless_they_name_another_method": ["In this host HSE06 traps a hole with no defect, about 0.11 eV from its band's edge. So a defect binds one only by as much as its level is deeper than that."], "band_gap_eV": {"HSE06": 5.72, "DD-r²SCAN": 6.58, "HISS": 6.58, "r²SCAN": 4.59}, "level_above_valence_band_eV": {"HSE06": 1.35, "DD-r²SCAN": 1.8, "HISS": 1.79, "r²SCAN": 0.7}, "distance_between_the_minima_u½Å": {"HSE06": 3.44, "DD-r²SCAN": 3.48, "HISS": 3.46, "r²SCAN": 3.33}, "longest_move_of_an_atom_Å": {"HSE06": 0.28, "DD-r²SCAN": 0.28, "HISS": 0.29, "r²SCAN": 0.27}, "part_of_each_relaxation_energy_from_ions_beyond_the_cell_eV": 0.28, "states": [{"charge": -1, "net_spin_μB": 1, "structure_in_HSE06": "One Sn lies on a 7-fold site of Hf, with 6 O at 1.99 to 2.14 Å. One Sr lies on a 7-fold site of Hf, with 7 O at 2.27 to 2.52 Å. Those two atoms are 3.83 Å apart.", "relaxation_is_a_rough_one_from_an_extended_curve_in": "HSE06 and r²SCAN", "relaxation_energy_eV": {"HSE06": 1.26, "DD-r²SCAN": 1.3, "HISS": 1.4, "r²SCAN": 1.05}, "phonon_energy_meV": {"HSE06": 28, "DD-r²SCAN": 29, "HISS": 30, "r²SCAN": 25}, "Huang_Rhys_factor": {"HSE06": 38.0, "DD-r²SCAN": 39.0, "HISS": 40.0, "r²SCAN": 34.0}}, {"charge": -2, "net_spin_μB": 0, "structure_in_HSE06": "One Sn lies on a 7-fold site of Hf, with 6 O at 1.95 to 2.14 Å. One Sr lies on a 7-fold site of Hf, with 7 O at 2.28 to 2.48 Å. Those two atoms are 3.85 Å apart.", "relaxation_energy_eV": {"HSE06": 1.6, "DD-r²SCAN": 1.65, "HISS": 1.75, "r²SCAN": 1.38}, "phonon_energy_meV": {"HSE06": 30, "DD-r²SCAN": 30, "HISS": 31, "r²SCAN": 28}, "Huang_Rhys_factor": {"HSE06": 48.0, "DD-r²SCAN": 49.0, "HISS": 51.0, "r²SCAN": 42.0}}], "electron_capture": {"reaction": "Sn_Hf–Sr_Hf(-1) + e⁻ → Sn_Hf–Sr_Hf(-2)", "centre": "repulsive", "energy_released_eV": {"HSE06": 4.37, "DD-r²SCAN": 4.78, "HISS": 4.79, "r²SCAN": 3.89}, "Marcus's_barrier_eV": {"HSE06": 1.51, "DD-r²SCAN": 1.85, "HISS": 1.64, "r²SCAN": 1.47}, "emitted_light_eV": {"HSE06": 2.77, "DD-r²SCAN": 3.13, "HISS": 3.03, "r²SCAN": 2.51}, "its_width_at_0_K_eV": {"HSE06": 0.63, "DD-r²SCAN": 0.63, "HISS": 0.66, "r²SCAN": 0.58}, "absorbed_light_that_frees_the_carrier_eV": {"DD-r²SCAN": 6.08, "HISS": 6.18}, "direct_multiphonon_cross_section_at_300_K_cm²": {"HSE06": "under 1e-24", "DD-r²SCAN": "under 1e-24", "HISS": "under 1e-24", "r²SCAN": "under 1e-24"}, "in_HSE06": {"coupling_eV_per_u½Å": 0.015, "coupling_taken_at": "Sn_Hf–Sr_Hf(-1)", "Sommerfeld_factor_at_300_K": 0.009}}, "hole_capture": {"reaction": "Sn_Hf–Sr_Hf(-2) + h⁺ → Sn_Hf–Sr_Hf(-1)", "centre": "attractive", "energy_released_eV": {"HSE06": 1.35, "DD-r²SCAN": 1.8, "HISS": 1.79, "r²SCAN": 0.7}, "barrier_rests_on_an_extended_curve_in": "HSE06, DD-r²SCAN, HISS and r²SCAN", "barrier_on_the_curves_eV": {"HSE06": 0.0, "DD-r²SCAN": 0.07, "HISS": 0.04, "r²SCAN": 0.03}, "Marcus's_barrier_eV": {"HSE06": 0.0, "DD-r²SCAN": 0.02, "HISS": 0.01, "r²SCAN": 0.06}, "emitted_light_eV": {"DD-r²SCAN": 0.5, "HISS": 0.4}, "absorbed_light_that_frees_the_carrier_eV": {"HSE06": 2.95, "DD-r²SCAN": 3.45, "HISS": 3.54, "r²SCAN": 2.07}, "doubts_on_the_cross_section": "The coupling along the line is very weak, as it is where symmetry forbids it, so other vibrations, or a band just past the edge, may carry the capture. An attractive centre often captures much faster through its hydrogen-like states.", "direct_multiphonon_cross_section_at_300_K_cm²": {"HSE06": 3.3e-16, "DD-r²SCAN": 6.7e-17, "HISS": 1.4e-16, "r²SCAN": 9.3e-17}, "its_range_among_the_hybrids_in_decades": 0.7, "in_HSE06": {"coupling_eV_per_u½Å": 0.0005, "coupling_taken_at": "Sn_Hf–Sr_Hf(-1)", "Sommerfeld_factor_at_300_K": 30.0, "coefficient_at_300_K_cm³_per_s": 2.2e-09, "cross_section_cm²": {"150 K": 7.3e-16, "450 K": 1.9e-16}, "its_activation_energy_near_300_K_eV": -0.03}}, "agreement_between_methods": {"the_level_lies": {"in the gap's lower half": "HSE06, DD-r²SCAN, HISS and r²SCAN"}, "the_lower_barrier_on_the_curves_is": {"the hole's": "HSE06, DD-r²SCAN, HISS and r²SCAN"}, "the_electron's_capture_is": {"inverted": "HSE06, DD-r²SCAN, HISS and r²SCAN"}, "the_hole's_capture_is": {"inverted": "HSE06, DD-r²SCAN and HISS", "not inverted": "r²SCAN"}, "range_of_λ_among_the_hybrids_as_percent_of_its_mean": 10}, "atoms_in_HSE06": {"orbital_that_takes_the_carrier": "By Löwdin's projections at x = 0.5 and one k-point, which can make like atoms differ, it has 45% on O13 (mostly p) and 38% on O1 (mostly p), and 4% on the half of the atoms that is furthest from the defect.", "bonds_and_near_distances_that_change_most_Å_from_-1_to_-2": ["O1–O13 2.12 → 2.47", "O1–Sr1 2.437 → 2.300", "Hf3–O13 2.142 → 2.027", "Hf1–O14 2.081 → 2.176", "Hf2–O13 2.167 → 2.101", "O3–Sn1 2.055 → 2.120", "Hf1–O1 2.087 → 2.029"], "columns": "atom | place at x = 0, in Å from the defect's middle | move to x = 1, in Å | moments at x = 0 and 1, in μB | Bader charges likewise", "nearest_atoms": ["Sn1 | -1.37 -1.31 0.29 | 0.03 0.07 -0.07 | 0.00 0.00 | 2.62 2.61", "Sr1 | 1.37 1.31 -0.29 | 0.09 0.05 0.00 | 0.02 0.00 | 1.60 1.59", "O1 | -0.80 0.29 -0.74 | 0.28 -0.02 0.04 | 0.42 0.00 | -1.09 -1.35", "O2 | 0.43 -2.17 0.39 | -0.02 -0.05 0.04 | 0.00 0.00 | -1.36 -1.36", "O3 | -2.45 -2.71 1.33 | 0.01 0.03 -0.03 | 0.00 0.00 | -1.39 -1.39", "O4 | -2.06 -2.48 -1.27 | 0.02 -0.02 -0.01 | 0.00 0.00 | -1.39 -1.39", "O5 | -0.56 -0.44 1.99 | -0.03 -0.04 0.04 | 0.00 0.00 | -1.37 -1.37", "O6 | -2.92 -0.06 1.06 | 0.01 0.01 -0.01 | 0.00 0.00 | -1.40 -1.40", "O7 | 0.32 3.19 0.43 | 0.02 0.02 0.00 | 0.00 0.00 | -1.34 -1.34", "O8 | 2.32 -0.15 1.24 | 0.00 -0.01 0.01 | 0.00 0.00 | -1.40 -1.40", "O9 | 0.71 2.14 -2.43 | -0.01 0.01 0.01 | 0.00 0.00 | -1.35 -1.35", "O10 | 2.75 -0.22 -1.58 | 0.03 -0.01 -0.01 | 0.00 0.00 | -1.40 -1.39", "O11 | 2.73 2.58 1.41 | 0.03 0.02 0.02 | 0.00 0.00 | -1.40 -1.41", "O12 | 3.18 2.65 -1.41 | 0.04 0.02 -0.02 | 0.00 0.00 | -1.40 -1.41", "O13 | -2.67 0.10 -1.72 | -0.09 -0.04 -0.01 | 0.49 0.00 | -1.06 -1.38", "Hf1 | -0.95 1.08 -2.67 | -0.01 -0.07 0.13 | 0.00 0.00 | 2.74 2.75", "Hf2 | -3.55 1.50 -0.33 | 0.00 -0.05 -0.04 | 0.00 0.00 | 2.77 2.77", "Hf3 | -3.17 -1.57 -2.97 | -0.02 0.06 0.02 | 0.01 0.00 | 2.76 2.75", "O14 | -1.63 2.54 -3.99 | 0.00 -0.02 0.03 | 0.00 0.00 | -1.41 -1.41", "O15 | -4.36 2.17 -2.20 | -0.04 0.02 -0.01 | 0.01 0.00 | -1.35 -1.36"]}, "curves_in_HSE06": {"columns": "x | Q in u½Å | the cell's energy in eV above its own minimum, of Sn_Hf–Sr_Hf(-1) | of Sn_Hf–Sr_Hf(-2). Brackets mark a point that the curve leaves out, as one charge's electrons are changing their state there or before it, and a dash one that wasn't obtained.", "points": ["-1.36 | -4.67 | 2.625 | (7.887)", "-1.03 | -3.54 | 1.424 | 5.905", "-0.70 | -2.41 | 0.621 | 4.042", "-0.36 | -1.25 | 0.158 | 2.521", "0.00 | 0.00 | 0.000 | 1.319", "0.25 | 0.86 | 0.067 | 0.728", "0.50 | 1.72 | 0.259 | 0.318", "0.75 | 2.58 | 0.556 | 0.078", "1.00 | 3.44 | (0.922) | 0.000", "1.33 | 4.59 | (1.120) | 0.135", "1.70 | 5.86 | – | 0.596", "2.08 | 7.15 | – | 1.399", "2.47 | 8.51 | – | 2.602"]}, "host_crystal": {"primitive_cell_Å": ["5.1136 0.0000 -0.0068", "0.0000 5.1816 0.0000", "-0.8647 0.0000 5.2237"], "supercell_matrix": [[-1, 2, -1], [1, 2, 1], [2, -1, -1]], "nearest_image_Å": 12.4, "means_over_directions_in_r²SCAN": {"optical_permittivity": 4.55, "static_permittivity": 17.6, "mean_longitudinal_optical_phonon_meV": 83}, "masses_of_one_band_and_valley_in_HSE06": {"electron": {"density_of_states": 1.6, "harmonic_mean": 1.3}, "hole": {"density_of_states": 3.1, "harmonic_mean": 2.7}}}, "run_times": ["HSE06 relaxation and search for lower electronic states in our DFT code, 3 runs (144 atoms): 31 to 39 s each on one H100.", "HSE06 in our DFT code: both charges' relaxations, the points of both curves, and the searches for lower electronic states (144 atoms): 260 s on one H100.", "HSE06 relaxation of the perfect supercell, and band edges in the primitive cell, in our DFT code (144 atoms): 19 s on one H200.", "HSE06 electron–phonon couplings with the band edges in our DFT code (144 atoms): 163 s on one H100.", "DD-r²SCAN in our DFT code: both charges' relaxations, the points of both curves, and the searches for lower electronic states (144 atoms): 278 s on one H100.", "DD-r²SCAN relaxation of the perfect supercell, and band edges in the primitive cell, in our DFT code (144 atoms): 17 s on one H200.", "HISS in our DFT code: both charges' relaxations, the points of both curves, and the searches for lower electronic states (144 atoms): 309 s on one H100.", "HISS relaxation of the perfect supercell, and band edges in the primitive cell, in our DFT code (144 atoms): 49 s on one H200.", "r²SCAN in our DFT code: both charges' relaxations, the points of both curves, and the searches for lower electronic states (144 atoms): 1,286 s on 32 vCPUs (Intel Xeon 6975P-C).", "r²SCAN relaxation of the perfect supercell, and band edges in the primitive cell, in our DFT code (144 atoms): 20 s on 32 vCPUs (AMD EPYC)."]}